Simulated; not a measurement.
{"fragment": "TiI", "formula": "TiI", "covered_by": "Si*, 12 in the cell, or 8.8 a nm²", "face": "C54-TiSi₂(111)", "about": "Part of a network of reactions for the thermal atomic layer deposition of TiSi2 on itself. The slab was cut from the crystal at rev-vdW-DF2's lattice (a = 4.805, b = 8.267, c = 8.541 Å), and is 6.9 Å thick, with its lowest 42% of atoms held and Si outermost. In rev-vdW-DF2 it had the lowest surface energy of 26 endings of 9 low-index faces that aren't polar, each in its smallest cell, at chemical potentials midway between those of the film's equilibria with its two neighbouring solids. In rev-vdW-DF2's tests of this slab with Cl, CO and an adatom, a finer k-mesh than the energies' moved an energy of adsorption by up to 0.01 eV (1.1%), a wider cell (where the site was the same) by 0.006 eV (0.5%), and more held layers by 0.04 eV (3.5%), where the percentages are of those energies' mean size. The film is taken to be this form of the crystal, though it may grow in another, or be amorphous.", "method": "Plane-wave PAW DFT in our DFT code. rev-vdW-DF2 made the structures and vibrations, from starts that learned potentials proposed, and r²SCAN+rVV10, optB88-vdW and RPBE are single points on those structures. optB88-vdW is close kin to rev-vdW-DF2, so their agreement shows little. RPBE has no dispersion, so it binds large fragments too weakly, to the slab and to each other. A star marks what is adsorbed. Energies are electronic, with no zero-point energy unless they say so. PET-MAD ran with D3 dispersion. The slab is Ti24Si48, with its lowest 30 atoms held, in a cell of 1.36 nm² by 25 Å, with a dipole correction. Its k-mesh is 2×2 shifted for structures and 3×3 for energies, which are extrapolated from a Gaussian smearing of 0.2 eV. Each energy had a search for lower electronic states. rev-vdW-DF2's also tested for a magnet, and the other methods have spin only where it found one. In a bond or a structure the slab's atoms are marked (s) and the layer's (l), and z is from the slab's highest atom under the layer alone. Atoms count as bonded within 1.22 times the sum of their covalent radii plus 0.1 Å, and hollows of different stacking aren't told apart. Wavenumbers are with the slab held still, so by the reduced mass the stretch of a bond to one of its atoms is too low, by up to about half where that atom is much the lighter. The layer is held still too, so the stretch of a heavy atom's bond to one of its light atoms can be several times too low. The layer serves as the surface. Its atoms stay near their places in the lowest arrangement found in which all touch the slab, and none of the slab's moves by over about 1.8 Å. Each energy is taken against that layer alone. Whatever the equation names is added to the whole layer. Whether such a layer would form, or last at a process's temperature, isn't tested here.", "the_layer_alone_in_rev-vdW-DF2": {"copies_by_their_bonds": {"Si to 4 Si and 2 Ti": 6, "Si to 2 Si and 1 Ti": 6}, "contacts_of_bonding_length_between_copies": {"Si–Si": 12}, "it_rebuilds_the_face": "It moves atoms of the slab by up to about 1.2 Å."}, "known_errors": ["Against 9 binding energies of H, O and small molecules on Ru, Rh and Ir, derived from measurements, the mean absolute error was 0.33 eV (29% of the mean size) in rev-vdW-DF2, 0.49 (43%) in r²SCAN+rVV10, 0.33 (29%) in optB88-vdW and 0.29 (25%) in RPBE. In rev-vdW-DF2, all of them were too strong. RPBE's error is mostly that of NH₃ and two alkanes, which it binds too weakly or not at all. In rev-vdW-DF2, 7 differences between them of over 0.2 eV (0.61 on average) were 25% off, and 100% had the right sign. So rev-vdW-DF2 missed our pass mark (0.2 eV and 25%, with differences under 50% off and 85% right in sign). Trends between faces are barely tested. No measured case had a halogen, a precursor or a large ligand, or was on Mo or a compound.", "In all 26 whole reactions that were checked against tabulated enthalpies (of metal halides, carbonyls and RuO₄), all four methods put the way from the gaseous precursor to the film too far uphill, by a mean 1.6 to 1.9 eV a molecule (47% to 57% of the mean size). Their spread doesn't show this error, and how it's shared among the steps is unknown.", "That check is of clean faces. Among spectators only two values were checked, water's binding among O on Ru and CO's barrier to burning among O on Rh (with 0.44 of a layer, against the measured 0.5), and the mean absolute error was 0.18 eV (20% of the mean size) in rev-vdW-DF2, 0.33 (37%) in r²SCAN+rVV10, 0.18 (21%) in optB88-vdW and 0.27 (30%) in RPBE. These are too few for a pass.", "A lower arrangement may exist. A fragment that is no step's reactant has seldom had such a start.", "Of 161 random states and tops on covered faces, a search twice as long from another seed found one lower by over 0.1 eV for 29 (18%), by 1.12 eV at most, and only a higher one for 25. It found one for 1 of the 2 that had none.", "In 14 random cases with no spin in the narrower cells, VASP's r²SCAN+rVV10 gave the saddles' heights over their two ends within 0.008 eV of this program's on average (1.0% of their mean size), and 0.04 eV at worst."], "search": "The learned potential PET-MAD relaxed 40 starts, and then 16 changes to the lowest. Another learned potential relaxed the lowest again, with more starts. DFT relaxed 2 of the proposed structures.", "reaction": "Ti(solid) + HI(g) → TiI* + 0.5 H2(g)", "its_energy_eV": {"covered": {"rev-vdW-DF2": -2.52, "r²SCAN+rVV10": -2.75, "optB88-vdW": -2.54, "RPBE": -2.17, "range": "0.58 eV, 23% of their mean size (0.23 eV without RPBE)", "signs": "agree"}, "clean": {"rev-vdW-DF2": -2.41, "r²SCAN+rVV10": -2.57, "optB88-vdW": -2.49, "RPBE": -2.18}}, "rise_from_the_clean_face_eV": {"rev-vdW-DF2": -0.1, "r²SCAN+rVV10": -0.17, "optB88-vdW": -0.05, "RPBE": 0.01, "range": "0.18 eV, of values near zero (0.12 eV without RPBE)", "signs": "too near zero to tell"}, "in_rev-vdW-DF2": {"bonded": "Ti to 5 Si and 1 Ti", "bonded_on_the_clean_face": "Ti to 4 Si and 2 Ti", "bonds_to_the_slab_Å": {"Ti1–Si(s)": [2.45, 2.75], "Ti1–Si(l)": [2.5, 2.58, 2.63], "Ti1–Ti(s)": [3.18]}, "own_bonds_Å": {"Ti1–I2": 2.59}, "bader_charge_e": 0.77, "bader_charges_e": {"Ti1": 1.24, "I2": -0.47}, "work_function_eV": {"the_layer_alone": 5.03, "with_it": 5.23}, "wavenumbers_cm-1": "14 31 81 211 253 292", "structure_Å": "Ti1 0.00 0.00 1.40; I2 0.22 0.27 3.97; Ti(s) -1.77 0.19 -1.24; Si(s) 0.22 -1.33 -0.99; Si(s) 0.33 2.01 0.03; Si(l) 2.30 0.22 0.44; Si(l) 1.13 -2.30 1.08; Si(l) -1.95 1.74 1.09"}, "run_times": ["a search for a fragment's layers with the learned potential PET-MAD (102 atoms): 2,171 s on 16 vCPUs (AMD EPYC).", "anneals by molecular dynamics, and relaxations with a learned potential, and not DFT (84 atoms): 143 s on one shared H100.", "relaxations with a learned potential, and not DFT, 2 runs (84 to 86 atoms): 1 to 6 s each on one shared H100.", "rev-vdW-DF2 relaxation of a slab in our DFT code, 5 runs (84 to 86 atoms): 62 to 267 s each on 16 vCPUs (AMD EPYC).", "rev-vdW-DF2 single point on a slab in our DFT code, with a search for lower electronic states, 4 runs (84 to 86 atoms): 19 to 548 s each on 16 vCPUs (AMD EPYC, Intel Xeon).", "a search for a fragment's poses with the learned potential PET-MAD (86 atoms): 172 s on 16 vCPUs (AMD EPYC).", "r²SCAN+rVV10 single point on a slab in our DFT code, with a search for lower electronic states, 2 runs (84 to 86 atoms): 114 to 125 s each on 16 vCPUs (AMD EPYC).", "optB88-vdW single point on a slab in our DFT code, with a search for lower electronic states, 2 runs (84 to 86 atoms): 71 to 127 s each on 16 vCPUs (Intel Xeon).", "RPBE single point on a slab in our DFT code, with a search for lower electronic states, 2 runs (84 to 86 atoms): 64 to 77 s each on 16 vCPUs (AMD EPYC, Intel Xeon).", "rev-vdW-DF2 force constants of an adsorbate by finite differences in our DFT code (86 atoms): 215 s on 16 vCPUs (AMD EPYC)."]}